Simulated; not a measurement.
{"series": "Zr adatoms at steps of Ti", "what_changes": "the step", "about": "These values are gathered from the members' own records, and the series may have further members that aren't given here. A pair of members is compared in the methods that have both. The methods disagree on it if two put it in opposite orders, each by more than any stated margin, and it's otherwise too close to tell if one is within that margin. Signs are counted likewise. A percentage is null where the mean size is within the margin. Agreement between methods doesn't show that they're right.", "quantities": [{"quantity": "barrier for hopping along the step's foot, in eV", "methods_and_checks": ["Plane-wave PAW in the DFT code. Sites and paths were searched on a learned potential that was corrected to each member's first method, and were converged in every semilocal one, while any hybrid's values are single points. The steps lie only four to six rows apart, and wider terraces weren't tried. That, the slab's thinness and its k-mesh can each move a small value by a large part of itself. A barrier for hopping is the highest saddle on the lowest route that was found from the adatom's lowest site to a copy of it, less that site's energy. Against 5 measured barriers along steps, r²SCAN+rVV10's median error is 35% (0.27 eV), and against 10 measured Ehrlich–Schwoebel barriers it is 0.15 eV (120% of their mean size), with 0.68 eV the worst. PBEsol's are 39% and 136%, and RPBE's 30% and 98%. Always guessing the median measured value would err by 18% and 0.05 eV (44%), so both miss our marks. It was noticed afterwards that one measured descent probably counts from a trap at the step's brink. Counted so, r²SCAN+rVV10's median error falls to 0.10 eV (85%), which still misses. Real steps have kinks, at which descent can be easier."], "members": [{"member": "a B step (with a triangular microfacet) of Ti(0001)", "PBEsol": 0.404, "r²SCAN+rVV10": 0.267, "RPBE": 0.269}, {"member": "an A step (with a square microfacet) of Ti(0001)", "note": "Its own record lists a doubt.", "PBEsol": 0.348, "r²SCAN+rVV10": 0.516, "RPBE": 0.401}], "agreement": {"margin": 0.02, "all methods": {"on_each_member's_sign": {"agree": 2, "disagree": 0}, "on_each_pair's_order": {"agree": 0, "disagree": 1}}, "r²SCAN+rVV10 against PBEsol": {"on_each_member's_sign": {"agree": 2, "disagree": 0}, "on_each_pair's_order": {"agree": 0, "disagree": 1}, "mean_difference": 0.0155, "mean_absolute_difference_as_percent_of_the_mean_size": 40.6, "mean_absolute_difference_in_changes_between_members_as_percent_of_their_mean_size": 544.6}, "RPBE against PBEsol": {"on_each_member's_sign": {"agree": 2, "disagree": 0}, "on_each_pair's_order": {"agree": 0, "disagree": 1}, "mean_difference": -0.041, "mean_absolute_difference_as_percent_of_the_mean_size": 25.0, "mean_absolute_difference_in_changes_between_members_as_percent_of_their_mean_size": 335.7}}}, {"quantity": "adsorption energy at the step's foot, in eV", "methods_and_checks": ["Plane-wave PAW in the DFT code. Sites and paths were searched on a learned potential that was corrected to each member's first method, and were converged in every semilocal one, while any hybrid's values are single points. The steps lie only four to six rows apart, and wider terraces weren't tried. That, the slab's thinness and its k-mesh can each move a small value by a large part of itself. An adsorption energy is from the clean slab and the free atom, and is negative where the atom binds. Against 26 measured adsorption energies of metal atoms, nearly all on metals, r²SCAN+rVV10's median error is 26% (0.53 eV; always guessing the measured median gives 15%), and it binds too strongly in 21. That misses our mark of 10%."], "members": [{"member": "a B step (with a triangular microfacet) of Ti(0001)", "PBEsol": -6.975, "r²SCAN+rVV10": -6.023, "RPBE": -5.687}, {"member": "an A step (with a square microfacet) of Ti(0001)", "note": "Its own record lists a doubt.", "PBEsol": -6.647, "r²SCAN+rVV10": -5.807, "RPBE": -5.479}], "agreement": {"margin": 0.02, "all methods": {"on_each_member's_sign": {"agree": 2, "disagree": 0}, "on_each_pair's_order": {"agree": 1, "disagree": 0}}, "r²SCAN+rVV10 against PBEsol": {"on_each_member's_sign": {"agree": 2, "disagree": 0}, "on_each_pair's_order": {"agree": 1, "disagree": 0}, "mean_difference": 0.896, "mean_absolute_difference_as_percent_of_the_mean_size": 13.2, "mean_absolute_difference_in_changes_between_members_as_percent_of_their_mean_size": 34.1}, "RPBE against PBEsol": {"on_each_member's_sign": {"agree": 2, "disagree": 0}, "on_each_pair's_order": {"agree": 1, "disagree": 0}, "mean_difference": 1.23, "mean_absolute_difference_as_percent_of_the_mean_size": 18.0, "mean_absolute_difference_in_changes_between_members_as_percent_of_their_mean_size": 36.6}}}]}